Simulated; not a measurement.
{"formula": "Cd4ZnSe5", "space_group": "R3m", "property": "point defect", "of": {"defect": "Cd vacancy", "site": ["Cd", "3a", 0, 0, 0.1965]}, "method": {"name": "HSE06 supercell at one k-point, with the atoms held where r²SCAN+rVV10 left them after a search in PBEsol, and corrected for its size", "program": "VASP 6.6.1, with our DFT code for the band gap and the permittivities, and pydefect 0.10.1 for the correction", "known_error": "This sort of defect wasn't checked systematically, but donors' levels deeper than 0.1 eV were 0.3 eV from measured ones on average, and anion vacancies' 0.5 eV; it binds localised holes less deeply than our study in r²SCAN, by up to 2 eV in the widest gaps."}, "notes": ["Charges from +4 to −2 were calculated, in a supercell of 70 atoms whose images lie 11.2 Å apart. There, at one mean-value k-point, away from Γ, VASP relaxed 31 defect structures with PBEsol, and then, with r²SCAN+rVV10, the best at each charge that the defect held. A relaxation stops, often at its first step in the second functional, once it is predicted to gain under 4 meV more in the first or 8 meV in the second, and that gain is counted. One that runs out of steps may have up to 50 meV left. The size correction (after Kumagai and Oba) uses a static permittivity of 9.7 to 10.1 by axis. Of three sites it is on the one that is lowest at a charge of −2, by 0.02 and 0.09 eV in PBEsol. Its other charges were started only there, and on another site its levels may differ. Of the four sites that Cd has, only three were calculated.", "At a charge of 0 or above, the vacancy's holes can bond the anions around it in many ways. So further starting structures brought those anions together, or moved one towards the empty site. The most promising new structures, if any, were also relaxed in r²SCAN+rVV10, and count where it finds them clearly lower. A still lower one isn't ruled out."], "caution": "Some of these results are doubtful; see the notes after them.", "values": {"host_band_gap_eV": 1.57, "stable_charges": [2, 0, -1, -2], "transition_levels": [{"charges": "+2/0", "above_valence_band_eV": 0.5, "below_conduction_band_eV": 1.07}, {"charges": "0/-1", "above_valence_band_eV": 0.54, "below_conduction_band_eV": 1.03}, {"charges": "-1/-2", "above_valence_band_eV": 0.72, "below_conduction_band_eV": 0.84}]}, "structure": {"cell": {"a": 4.24, "c": 52.336}, "sites": [["Cd", "3a", 0, 0, 0], ["Cd", "3a", 0, 0, 0.1965], ["Cd", "3a", 0, 0, 0.4018], ["Cd", "3a", 0, 0, 0.5983], ["Zn", "3a", 0, 0, 0.7986], ["Se", "3a", 0, 0, 0.0503], ["Se", "3a", 0, 0, 0.2468], ["Se", "3a", 0, 0, 0.4523], ["Se", "3a", 0, 0, 0.6485], ["Se", "3a", 0, 0, 0.8452]], "relaxed_in": "r²SCAN+rVV10", "starting_structure": "a calculated one from the Alexandria database"}, "ground_state": {"method": "r²SCAN+rVV10", "program": "our DFT code", "energy_above_hull_meV_per_atom": 18, "magnetic_order": "none"}, "notes_on_the_results": {"notes": ["VASP then ran HSE06 on seven of the defect's structures and on the perfect cell, with the atoms held. Those are the states that were stable in r²SCAN or might become so, and the hybrid hasn't tested any other charge. The valence-band top is the perfect cell's highest level, moved by r²SCAN's step from its k-point to the true top, and the gap of 1.6 eV is HSE06's by our DFT code.", "As the Fermi level rises through the gap, the defect's charge goes from +2 to 0, then −1, then −2. (+2/0) lies 0.50 eV above the valence-band top and 1.07 eV below the conduction-band bottom. It takes more than one electron at once (negative U), and there the charge +1 lies 0.32 eV higher. (0/−1) lies 0.54 eV above the valence-band top and 1.03 eV below the conduction-band bottom. (−1/−2) lies 0.72 eV above the valence-band top and 0.84 eV below the conduction-band bottom.", "Counting from the valence-band top, the study from r²SCAN+rVV10's energies, in the same gap, has (+2/−1) unsettled at 0.21 eV; (−1/−2) at 0.93 eV. That study's energy at a charge of −1 isn't plain r²SCAN's, whose self-interaction tends to spread a carrier. The trapped hole's energy is taken from its orbital, as calculated in the same structure without that carrier. Not all of that study's levels are settled.", "At a charge of −2, its 4 nearest Se (at first 2.62 Å away) move about 0.3 Å inwards. At a charge of −1, with one unpaired electron and 57% of the atoms' spin on one Se, its 4 nearest Se (at first 2.62 Å away) move by up to 0.4 Å inwards. At a charge of 0, its 4 nearest Se (at first 2.62 Å away) move by 0.3 to 0.7 Å inwards, and two Se have formed a bond of 2.43 Å. At a charge of +2, one Se atom nearby moves 3.3 Å, into the empty site, and then has 3 Se at 2.56 Å.", "With self-interaction taken out, the study in r²SCAN traps a hole 0.93 eV from the valence-band top, at a charge of −1. Methods can differ by half an eV or more on such a carrier, even on one structure.", "At a charge of +2 it has in effect become Se on Cd's site beside a vacancy of Se. No barrier to that change was calculated, so a plain vacancy may persist, with other levels. Only the nearest neighbours are listed, so longer bonds may be left out.", "The charge −1 is stable by only 0.09 eV, which is within this method's error, so it may not be stable at all.", "The remaining notes are on the crystal's structure and ground state.", "At its size, the gap in r²SCAN+rVV10 is typically 20 to 40% too narrow, by our tests, and can be under half the real one."]}, "run_times": {"this_property": ["Our DFT code, r²SCAN single point, 2 runs (10 atoms): 15 s (49 k-points) and 31 s (169 k-points) on 4 vCPUs (AMD EPYC).", "Our DFT code, r²SCAN single point with band energies, 2 runs (10 atoms, 49 k-points): 15 s (bands at 3 k-points) and 25 s (bands at 28 k-points) on 4 vCPUs (AMD EPYC).", "Our DFT code, HSE06 single point (10 atoms, 64 k-points): 83 s on 16 vCPUs (Intel Xeon).", "Our DFT code, r²SCAN single point with band energies (10 atoms, 100 k-points, bands at 4 k-points): 15 s on 4 vCPUs (Intel Xeon 6975P-C).", "Our DFT code, r²SCAN DFPT Γ-point phonons, permittivity and Born charges with their ground state (10 atoms, 100 k-points, 200-point k-mesh for the density and further k-points of its own for the field's response): 6.9 min on 4 vCPUs (Intel Xeon Platinum 8488C).", "pydefect, finite-size charge corrections, 45 runs: 1 to 4 s each on 4 vCPUs (AMD EPYC), summing to 90 s.", "Its runs, timed or not, include those on the perfect crystal, and the semilocal search for the defect's structures."]}}